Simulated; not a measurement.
{"formula": "IrPd5Al6", "space_group": "Immm", "property": "Bader charges", "method": {"name": "r²SCAN, with Bader's analysis of the density", "program": "our DFT code", "known_error": "In our tests on over 100 crystals, our DFT code's and VASP's mean charges of an element differed by 0.01 e in the median, and by about 0.3 e at most, in perchlorates, where our DFT code's match a calculation with all the electrons."}, "notes": ["Sites are numbered by element in the order of the structure's list, and are given only where an element's atoms differ by 0.05 e or more.", "A Bader charge is not an oxidation state: in a salt it's usually smaller, and in an alloy it also counts how the atoms share the space.", "Our own script averages the atoms' charges, and gives any maximum of the density on a bond between two like atoms of a non-metal or metalloid to those atoms.", "Electrons between the atoms, as in an electride, count as an atom's unless the density has a maximum there.", "The values leave out spin–orbit coupling."], "values": {"mean_charges_e": {"Ir": -3.08, "Pd": -1.7, "Al": 1.93}, "charges_of_unlike_sites_e": {"Pd1": -1.63, "Pd2": -1.79, "Pd3": -1.65, "Al1": 1.97, "Al2": 1.91}, "mean_basin_volumes_Å3": {"Ir": 27.0, "Pd": 21.2, "Al": 6.0}}, "structure": {"cell": {"a": 4.32, "b": 6.042, "c": 12.96}, "sites": [["Ir", "2a", 0, 0, 0], ["Pd", "2d", 0.5, 0, 0.5], ["Pd", "4i", 0, 0, 0.3326], ["Pd", "4j", 0.5, 0, 0.1681], ["Al", "4h", 0, 0.2547, 0.5], ["Al", "8l", 0, 0.2478, 0.1646]], "relaxed_in": "r²SCAN", "starting_structure": "a calculated one from the Alexandria database"}, "ground_state": {"method": "r²SCAN", "program": "our DFT code", "energy_above_hull_meV_per_atom": 47, "magnetic_order": "none"}, "notes_on_the_results": {"notes": ["The remaining notes are on the crystal's structure and ground state.", "The crystal's relaxation began in space group C2/m with 12 atoms in the primitive cell, and ended within 0.03 Å of the higher symmetry of space group Immm."]}, "run_times": {"this_property": ["Our DFT code, r²SCAN single point with Bader charges (12 atoms, 512 k-points): 15 s on 16 vCPUs (AMD EPYC)."]}}